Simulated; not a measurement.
{"formula": "ScZr2GaC", "space_group": "P4/mmm", "property": "orbital make-up of the electronic states", "method": {"name": "r²SCAN, with Löwdin's projections of the states", "program": "our DFT code", "known_error": "In our tests on 61 crystals, our DFT code and VASP agreed within 0.05 eV on a centre and 1 point on a share nine times in ten, but another choice of orbitals often changes a share by 10 to 60% of itself, and typically moves a centre by 0.1 eV, or by 0.3 for an early metal's d and 0.7 for a metal's p."}, "notes": ["Our DFT code projects the states on free atoms' orbitals, made orthogonal by Löwdin's method, and our own script averages over energy, so counts and shares are approximate.", "A shell's centre is the mean energy of the middle 80% of its filled states, over all its element's atoms, and its marks are the means around their 10% and 90% points. Its count includes its share of the bonds, so a formally empty shell has one too.", "Energies are from the Fermi level, and states are counted down to −17 eV. A shell may have gaps between its marks, so its centre is a mean and needn't be a level. Weight in a distant band can pull a mark far out, and the centre too.", "Densities of states are of both spins, and are converged to about 5%, except beside narrow peaks and in dips. Those at the Fermi level are averaged over about 0.1 eV, so beside a steep edge they take in its tail.", "The rest of the states lies in shells that aren't named, such as most elements' outer s, or in no orbital, as between the atoms. Most metals' empty p shells aren't projected on, so their neighbours' counts and shares take in part of that weight.", "The d shell of Sc is wide enough to take in part of the neighbours' states, so its weight in the filled states and at the Fermi level can be too high."], "values": {"filled_shells": {"Sc 3d": {"electrons_per_atom": 1.8, "centre_eV": -2.25, "lower_mark_eV": null, "upper_mark_eV": -0.4}, "Zr 4d": {"electrons_per_atom": 2.9, "centre_eV": -2.41, "lower_mark_eV": null, "upper_mark_eV": -0.4}, "Ga 4s": {"electrons_per_atom": 1.2, "centre_eV": -6.71, "lower_mark_eV": -7.2, "upper_mark_eV": -5.4}, "Ga 4p": {"electrons_per_atom": 2.6, "centre_eV": -2.17, "lower_mark_eV": -3.9, "upper_mark_eV": -1.5}, "C 2p": {"electrons_per_atom": 3.4, "centre_eV": -3.37, "lower_mark_eV": -4.8, "upper_mark_eV": -1.9}}, "states_at_the_fermi_level_per_eV_per_atom": 0.43, "mean_states_per_eV_per_atom_in_ranges_from_the_fermi_level": {"−1.5 to 0 eV": 0.33, "−0.3 to 0 eV": 0.43, "0 to 0.3 eV": 0.45, "0 to 1.5 eV": 0.86}, "shares_at_the_fermi_level_percent": {"Zr 4d": 70, "Sc 3d": 23, "C 2p": 3, "Ga 4p": 1, "the rest": 4}, "states_at_the_fermi_level_per_eV_per_atom_of_its_element": {"Sc 3d": 0.49, "Zr 4d": 0.74, "Ga 4s": 0.001, "Ga 4p": 0.02, "C 2p": 0.054}}, "structure": {"cell": {"a": 4.507, "c": 4.429}, "sites": [["Sc", "1a", 0, 0, 0], ["Zr", "2e", 0, 0.5, 0.5], ["Ga", "1c", 0.5, 0.5, 0], ["C", "1b", 0, 0, 0.5]], "relaxed_in": "r²SCAN", "starting_structure": "a calculated one from the Alexandria database"}, "ground_state": {"method": "r²SCAN", "program": "our DFT code", "energy_above_hull_meV_per_atom": 97, "magnetic_order": "none"}, "notes_on_the_results": {"notes": ["Part of Sc 3d lies far down, among the s bands, which pull its lower mark down to −6.6 eV, so that isn't given as a value.", "Part of Zr 4d lies far down, among the s bands, which pull its lower mark down to −6.6 eV, so that isn't given as a value.", "Within 1.5 eV of the Fermi level the density of states, per eV and atom and averaged over about 0.1 eV, is highest (1.84) at +1.25 eV. It stays above half of that from +0.93 to +1.43 eV. Within 1.5 eV of the Fermi level it is lowest (0.15) at −1.20 eV."]}, "run_times": {"this_property": ["Our DFT code, r²SCAN single point with density of states (5 atoms, 8×8×8 k-mesh, 15×15×15 k-mesh for the density of states): 48 s on 4 vCPUs (Intel Xeon)."]}}